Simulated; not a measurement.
{"formula": "BaB2O4", "space_group": "R3c", "property": "Raman spectrum", "method": {"name": "harmonic modes at Γ, from force constants, Born charges and Raman tensors by perturbation theory in r²SCAN, with Placzek's formula for a powder's areas at 532 nm and 300 K, off resonance", "program": "The DFT code, with our own scripts for the modes, their symmetries and their areas", "known_error": "In our tests on 40 insulators, half of 110 measured Raman lines were met within 1.4%, and nine in ten within 7%; the line of largest area was the one that is measured strongest in 8 of 10 crystals (whose spectra we took from memory), and no efficiency was set against a measured one."}, "notes": ["Strongest means of largest area. Widths aren't calculated, and a narrow line may stand taller.", "Only a few kinds of bond are examined in naming a mode's motion, so it may also stretch others.", "Polar modes are given at their transverse frequencies, with only the Raman area that is scattered within about 15 cm⁻¹ of those. Their longitudinal and oblique waves scatter at other frequencies, and are left out of the lines, the total and the shares.", "Stability away from Γ wasn't calculated.", "The remaining notes are on the crystal's structure and ground state.", "A real form can lie above another if it is made at high pressure or temperature. DFT can also misrank two forms, as r²SCAN puts rutile above anatase, and hcp Co above bcc.", "The gap in r²SCAN is typically 20 to 30% too narrow, by our tests."], "structure": {"cell": {"a": 12.57, "c": 12.701}, "sites": [["Ba", "18b", 0.0032, 0.3601, 0], ["B", "18b", 0.1232, 0.0221, 0.1382], ["B", "18b", 0.1296, 0.0426, 0.8761], ["O", "18b", 0.0218, 0.1186, 0.6357], ["O", "18b", 0.0413, 0.1241, 0.3782], ["O", "18b", 0.1417, 0.4288, 0.8116], ["O", "18b", 0.1696, 0.4177, 0.5374]], "relaxed_in": "r²SCAN", "starting_structure": "a measured one from the Crystallography Open Database"}, "values": {"lines_allowed_by_symmetry": 61, "strongest_line_cm-1": 55, "strongest_line_percent_of_area": 26, "strongest_line_efficiency_1e-9_per_cm_per_sr": 46, "total_efficiency_1e-9_per_cm_per_sr": 180, "lines": [{"frequency_cm-1": 55, "symmetry": "E", "area_percent_of_strongest": 100, "kinetic_energy_and_motion": "O 62%, Ba 30%"}, {"frequency_cm-1": 69, "symmetry": "E", "area_percent_of_strongest": 8, "kinetic_energy_and_motion": "Ba 59%, O 32%"}, {"frequency_cm-1": 71, "symmetry": "A1", "area_percent_of_strongest": "<1", "kinetic_energy_and_motion": "Ba 67%, O 27%"}, {"frequency_cm-1": 81, "symmetry": "E", "area_percent_of_strongest": "<1", "kinetic_energy_and_motion": "Ba 60%, O 37%"}, {"frequency_cm-1": 82, "symmetry": "A1", "area_percent_of_strongest": "<1", "kinetic_energy_and_motion": "Ba 49%, O 39%"}, {"frequency_cm-1": 85, "symmetry": "E", "area_percent_of_strongest": "<1", "kinetic_energy_and_motion": "Ba 78%, O 19%"}, {"frequency_cm-1": 95, "symmetry": "E", "area_percent_of_strongest": "<1", "kinetic_energy_and_motion": "Ba 79%, O 16%"}, {"frequency_cm-1": 99, "symmetry": "A1", "area_percent_of_strongest": "<1", "kinetic_energy_and_motion": "Ba 82%"}, {"frequency_cm-1": 111, "symmetry": "E", "area_percent_of_strongest": 4, "kinetic_energy_and_motion": "Ba 90%"}, {"frequency_cm-1": 119, "symmetry": "A1", "area_percent_of_strongest": 15, "kinetic_energy_and_motion": "O 71%, Ba 17%; turns B₃O₆ groups"}, {"frequency_cm-1": 120, "symmetry": "E", "area_percent_of_strongest": 32, "kinetic_energy_and_motion": "O 70%, Ba 16%"}, {"frequency_cm-1": 138, "symmetry": "E", "area_percent_of_strongest": 3, "kinetic_energy_and_motion": "O 87%"}, {"frequency_cm-1": 139, "symmetry": "A1", "area_percent_of_strongest": 1, "kinetic_energy_and_motion": "O 79%"}, {"frequency_cm-1": 141, "symmetry": "E", "area_percent_of_strongest": 3, "kinetic_energy_and_motion": "O 67%, Ba 17%, B 16%; shifts B₃O₆ groups"}, {"frequency_cm-1": 146, "symmetry": "E", "area_percent_of_strongest": 3, "kinetic_energy_and_motion": "O 53%, Ba 32%"}, {"frequency_cm-1": 149, "symmetry": "E", "area_percent_of_strongest": "<1", "kinetic_energy_and_motion": "O 83%"}, {"frequency_cm-1": 158, "symmetry": "E", "area_percent_of_strongest": 11, "kinetic_energy_and_motion": "O 55%, Ba 33%"}, {"frequency_cm-1": 170, "symmetry": "A1", "area_percent_of_strongest": 4, "kinetic_energy_and_motion": "O 75%, B 19%"}, {"frequency_cm-1": 180, "symmetry": "E", "area_percent_of_strongest": 17, "kinetic_energy_and_motion": "O 76%"}, {"frequency_cm-1": 187, "symmetry": "E", "area_percent_of_strongest": 3, "kinetic_energy_and_motion": "O 87%"}, {"frequency_cm-1": 197, "symmetry": "A1", "area_percent_of_strongest": "<1", "kinetic_energy_and_motion": "O 88%"}, {"frequency_cm-1": 203, "symmetry": "E", "area_percent_of_strongest": 9, "kinetic_energy_and_motion": "O 86%"}, {"frequency_cm-1": 246, "symmetry": "E", "area_percent_of_strongest": 20, "kinetic_energy_and_motion": "O 88%"}, {"frequency_cm-1": 256, "symmetry": "E", "area_percent_of_strongest": "<1", "kinetic_energy_and_motion": "O 90%"}, {"frequency_cm-1": 261, "symmetry": "A1", "area_percent_of_strongest": "<1", "kinetic_energy_and_motion": "O 97%; bends B₃O₆ groups"}, {"frequency_cm-1": 375, "symmetry": "E", "area_percent_of_strongest": 6, "kinetic_energy_and_motion": "O 96%; bends B₃O₆ groups"}, {"frequency_cm-1": 378, "symmetry": "E", "area_percent_of_strongest": 2, "kinetic_energy_and_motion": "O 97%; bends B₃O₆ groups"}, {"frequency_cm-1": 385, "symmetry": "E", "area_percent_of_strongest": 10, "kinetic_energy_and_motion": "O 97%; bends B₃O₆ groups"}, {"frequency_cm-1": 397, "symmetry": "E", "area_percent_of_strongest": "<1", "kinetic_energy_and_motion": "O 97%; bends B₃O₆ groups"}, {"frequency_cm-1": 478, "symmetry": "E", "area_percent_of_strongest": 3, "kinetic_energy_and_motion": "O 80%, B 20%; bends B₃O₆ groups"}, {"frequency_cm-1": 481, "symmetry": "E", "area_percent_of_strongest": 5, "kinetic_energy_and_motion": "O 80%, B 20%; bends B₃O₆ groups"}, {"frequency_cm-1": 487, "symmetry": "E", "area_percent_of_strongest": 3, "kinetic_energy_and_motion": "O 80%, B 20%; bends B₃O₆ groups"}, {"frequency_cm-1": 491, "symmetry": "E", "area_percent_of_strongest": 5, "kinetic_energy_and_motion": "O 79%, B 20%; bends B₃O₆ groups"}, {"frequency_cm-1": 599, "symmetry": "A1", "area_percent_of_strongest": 6, "kinetic_energy_and_motion": "O 65%, B 35%; bends B₃O₆ groups"}, {"frequency_cm-1": 600, "symmetry": "A1", "area_percent_of_strongest": 2, "kinetic_energy_and_motion": "O 66%, B 34%; bends B₃O₆ groups"}, {"frequency_cm-1": 618, "symmetry": "A1", "area_percent_of_strongest": 5, "kinetic_energy_and_motion": "O 73%, B 27%; bends B₃O₆ groups"}, {"frequency_cm-1": 635, "symmetry": "A1", "area_percent_of_strongest": 33, "kinetic_energy_and_motion": "O 74%, B 26%; bends B₃O₆ groups"}, {"frequency_cm-1": 668, "symmetry": "E", "area_percent_of_strongest": 4, "kinetic_energy_and_motion": "B 86%; bends B₃O₆ groups"}, {"frequency_cm-1": 692, "symmetry": "A1", "area_percent_of_strongest": "<1", "kinetic_energy_and_motion": "B 73%, O 27%; bends B₃O₆ groups"}, {"frequency_cm-1": 693, "symmetry": "E", "area_percent_of_strongest": "<1", "kinetic_energy_and_motion": "B 85%, O 15%; bends B₃O₆ groups"}, {"frequency_cm-1": 696, "symmetry": "E", "area_percent_of_strongest": "<1", "kinetic_energy_and_motion": "B 85%, O 15%; bends B₃O₆ groups"}, {"frequency_cm-1": 717, "symmetry": "E", "area_percent_of_strongest": "<1", "kinetic_energy_and_motion": "B 84%, O 16%; bends B₃O₆ groups"}, {"frequency_cm-1": 757, "symmetry": "A1", "area_percent_of_strongest": 1, "kinetic_energy_and_motion": "B 72%, O 28%; bends B₃O₆ groups"}, {"frequency_cm-1": 783, "symmetry": "A1", "area_percent_of_strongest": 2, "kinetic_energy_and_motion": "O 99%"}, {"frequency_cm-1": 790, "symmetry": "A1", "area_percent_of_strongest": 7, "kinetic_energy_and_motion": "O 99%"}, {"frequency_cm-1": 961, "symmetry": "E", "area_percent_of_strongest": "<1", "kinetic_energy_and_motion": "O 84%, B 16%; stretches B–O"}, {"frequency_cm-1": 962, "symmetry": "E", "area_percent_of_strongest": "<1", "kinetic_energy_and_motion": "O 85%; stretches B–O"}, {"frequency_cm-1": 972, "symmetry": "E", "area_percent_of_strongest": "<1", "kinetic_energy_and_motion": "O 85%; stretches B–O"}, {"frequency_cm-1": 974, "symmetry": "E", "area_percent_of_strongest": "<1", "kinetic_energy_and_motion": "O 86%; stretches B–O"}, {"frequency_cm-1": 1095, "symmetry": "A1", "area_percent_of_strongest": "<1", "kinetic_energy_and_motion": "B 51%, O 49%; stretches B–O antisymmetrically"}, {"frequency_cm-1": 1118, "symmetry": "A1", "area_percent_of_strongest": "<1", "kinetic_energy_and_motion": "B 51%, O 49%; stretches B–O antisymmetrically"}, {"frequency_cm-1": 1214, "symmetry": "E", "area_percent_of_strongest": "<1", "kinetic_energy_and_motion": "B 65%, O 35%; stretches B–O"}, {"frequency_cm-1": 1234, "symmetry": "E", "area_percent_of_strongest": 1, "kinetic_energy_and_motion": "B 66%, O 34%; stretches B–O"}, {"frequency_cm-1": 1254, "symmetry": "E", "area_percent_of_strongest": "<1", "kinetic_energy_and_motion": "B 66%, O 34%; stretches B–O"}, {"frequency_cm-1": 1258, "symmetry": "E", "area_percent_of_strongest": "<1", "kinetic_energy_and_motion": "B 67%, O 33%; stretches B–O"}, {"frequency_cm-1": 1410, "symmetry": "E", "area_percent_of_strongest": "<1", "kinetic_energy_and_motion": "B 71%, O 29%; stretches B–O"}, {"frequency_cm-1": 1425, "symmetry": "E", "area_percent_of_strongest": 3, "kinetic_energy_and_motion": "B 72%, O 28%; stretches B–O"}, {"frequency_cm-1": 1430, "symmetry": "E", "area_percent_of_strongest": 2, "kinetic_energy_and_motion": "B 72%, O 28%; stretches B–O"}, {"frequency_cm-1": 1442, "symmetry": "E", "area_percent_of_strongest": 2, "kinetic_energy_and_motion": "B 71%, O 29%; stretches B–O"}, {"frequency_cm-1": 1502, "symmetry": "A1", "area_percent_of_strongest": "<1", "kinetic_energy_and_motion": "B 74%, O 26%; stretches B–O"}, {"frequency_cm-1": 1548, "symmetry": "A1", "area_percent_of_strongest": 42, "kinetic_energy_and_motion": "B 75%, O 25%; stretches B–O"}], "optical_modes_by_where_symmetry_allows_them": {"Raman and infrared": "20A1 + 41E", "neither Raman nor infrared": "21A2"}, "mean_electronic_permittivity": 2.69}, "ground_state": {"method": "r²SCAN", "program": "dft", "energy_above_hull_meV_per_atom": 8, "magnetic_order": "none"}, "notes_on_the_results": {"notes": ["For the three strongest lines, the sites with at least 15% of the kinetic energy are: Ba (30%), O2 (27%) and O1 (23%) in the E line at 55 cm⁻¹; B1 (43%) and B2 (32%) in the A1 line at 1548 cm⁻¹; O3 (60%) and B1 (22%) in the A1 line at 635 cm⁻¹. An element's sites are numbered in the structure's order.", "The remaining notes are on the crystal's structure and ground state.", "The crystal lies 8 meV per atom above another structure of this formula, one from our own calculations in space group P2_1/c."]}, "run_times": {"this_property": ["r²SCAN DFPT Γ-point phonons, permittivity and Born charges with their ground state (42 atoms, 3×3×3 k-mesh, further k-points of its own for the field's response): 3.2 min on 16 vCPUs (AMD EPYC).", "r²SCAN DFPT Raman tensors and χ⁽²⁾ with their ground state (42 atoms, 2×2×2 k-mesh, 3×3×3 k-mesh for the density and further k-points of its own for the field's response): 2.1 min on 16 vCPUs (AMD EPYC).", "Together these used 86 vCPU-minutes."]}}